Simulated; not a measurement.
{"formula": "Na8Ga2O7", "space_group": "P2_1/c", "property": "point defect", "of": {"defect": "O vacancy", "site": ["O", "4e", 0.0446, 0.6526, 0.6073]}, "method": {"name": "DD-RSH-CAM supercell at one k-point, with the atoms held where r²SCAN left them after a search in PBEsol, and corrected for its size", "program": "VASP 6.6.1, with our DFT code for the band gap and the permittivities, and pydefect 0.10.1 for the correction", "known_error": "Seven anion vacancies' levels were 0.2 eV from measured ones on average."}, "notes": ["In our tests on nine oxides of Zn, Cd or main-group metals, DD-RSH-CAM's gap was always wider than the measured one, by 0.7 eV on average. So this gap may be too wide, and levels may lie nearer one edge or both than is given.", "The remaining notes are on the crystal's structure and ground state.", "The gap in r²SCAN is typically 20 to 30% too narrow, by our tests."], "caution": "Some of these results are doubtful; see the notes after them.", "structure": {"cell": {"a": 8.611, "b": 10.914, "c": 9.969, "beta": 107.69}, "sites": [["Na", "4e", -0.0002, 0.2321, 0.1277], ["Na", "4e", 0.0687, 0.0281, 0.6434], ["Na", "4e", 0.1596, 0.5039, 0.4828], ["Na", "4e", 0.2132, 0.2502, 0.9294], ["Na", "4e", 0.2435, 0.5539, 0.7904], ["Na", "4e", 0.3824, 0.026, 0.5781], ["Na", "4e", 0.3946, 0.7402, 0.4679], ["Na", "4e", 0.4139, 0.0381, 0.8566], ["Ga", "4e", 0.1927, 0.7158, 0.154], ["Ga", "4e", 0.4068, 0.2026, 0.226], ["O", "4e", 0.0446, 0.6526, 0.6073], ["O", "4e", 0.1729, 0.616, 0.9976], ["O", "4e", 0.1784, 0.6184, 0.3013], ["O", "4e", 0.2503, 0.1757, 0.6834], ["O", "4e", 0.3979, 0.1115, 0.379], ["O", "4e", 0.394, 0.1106, 0.0675], ["O", "4e", 0.3971, 0.7021, 0.7175]], "relaxed_in": "r²SCAN", "starting_structure": "a measured one from the Crystallography Open Database"}, "values": {"host_band_gap_eV": 6.31, "stable_charges": [2, 1, 0], "further_charges_may_be_stable": true, "transition_levels": [{"charges": "+2/+1", "above_valence_band_eV": 3.73, "below_conduction_band_eV": 2.58}, {"charges": "+1/0", "above_valence_band_eV": 4.34, "below_conduction_band_eV": 1.97}]}, "ground_state": {"method": "r²SCAN", "program": "our DFT code", "energy_above_hull_meV_per_atom": 0, "magnetic_order": "none"}, "notes_on_the_results": {"notes": ["Charges from +2 to 0 were calculated, in a supercell of 68 atoms whose images lie 8.6 Å apart. There, at one mean-value k-point, away from Γ, VASP relaxed seven defect structures with PBEsol, and then, with r²SCAN, the best at each charge that the defect held. A relaxation stops, often at its first step in the second functional, once it is predicted to gain under 4 meV more in the first or 8 meV in the second, and that gain is counted. One that runs out of steps may have up to 50 meV left. The size correction (after Kumagai and Oba) uses a static permittivity of 7.4 to 9.9 by axis. Of three sites it is on the one that is lowest at a charge of +2, by 0.16 and 0.53 eV in PBEsol. Its other charges were started only there, and on another site its levels may differ. Of the seven sites that O has, only three were calculated.", "VASP then ran DD-RSH-CAM on three of the defect's structures and on the perfect cell, with the atoms held. Those are the states that were stable in r²SCAN or might become so, and the hybrid hasn't tested any other charge. The valence-band top is the perfect cell's highest level, moved by r²SCAN's step from its k-point to the true top, and the gap of 6.3 eV is DD-RSH-CAM's by our DFT code. DD-RSH-CAM's share of exact exchange falls from 100% at short range to 36% at long range, which is the inverse of the crystal's electronic permittivity, and is half way between at 0.4 Å.", "As the Fermi level rises through the gap, the defect's charge goes from +2 to +1, then 0. (+2/+1) lies 3.73 eV above the valence-band top and 2.58 eV below the conduction-band bottom. (+1/0) lies 4.34 eV above the valence-band top and 1.97 eV below the conduction-band bottom. No negative state was found to be stable in the gap.", "Counting from the valence-band top, the study from r²SCAN's energies, in HSE06's gap of 4.0 eV, has (+2/+1) at 1.96 eV; (+1/0) at 2.57 eV. That puts (+2/+1) 2.02 eV and (+1/0) 1.41 eV below HSE06's conduction-band bottom.", "At a charge of +2, its nearest Ga (at first 1.88 Å away) moves about 0.55 Å outwards. At a charge of +1, with one unpaired electron and 67% of the atoms' spin on one Ga and two O, its nearest Ga (at first 1.88 Å away) moves about 0.15 Å outwards. At a charge of 0, its nearest Ga (at first 1.88 Å away) moves about 0.15 Å inwards.", "At a charge of 0, DD-RSH-CAM leaves a force of 0.9 eV/Å, net of any in the perfect cell, on an atom, so that state might gain up to some tenths of an eV by relaxing.", "No run was made at a negative charge, since the search stops where PBEsol shows no level of the defect's own for more electrons, so such a state isn't ruled out."]}, "run_times": {"this_property": ["Our DFT code, r²SCAN DFPT permittivity and Born charges with their ground state (68 atoms, 12 k-points, further k-points of its own for the field's response): 2.3 min on 16 vCPUs (Intel Xeon).", "Our DFT code, RPA@r²SCAN dielectric matrix at one q-point with its ground state (68 atoms, 1 k-point, 3,723 empty bands, 100 eV screening cutoff): 5.5 min on 16 vCPUs (Intel Xeon).", "Our DFT code, DD-RSH-CAM single point (68 atoms, 12 k-points): 9.1 min on 32 vCPUs (Intel Xeon).", "Our DFT code, DD-RSH-CAM's screened stand-in single point with band energies (68 atoms, 12 k-points, bands at 1 k-point): 5.2 min on 32 vCPUs (Intel Xeon).", "Our DFT code, r²SCAN single point (68 atoms, 12 k-points): 8 s on 16 vCPUs (AMD EPYC).", "Our DFT code, HSE06 single point with band energies (68 atoms, 12 k-points, bands at 1 k-point): 4.1 min on 32 vCPUs (AMD EPYC).", "Our DFT code, r²SCAN single point with band energies (68 atoms, 24 k-points, bands at 4 k-points): 17 s on 16 vCPUs (AMD EPYC).", "Our DFT code, r²SCAN DFPT Γ-point phonons, permittivity and Born charges with their ground state (68 atoms, 12 k-points, further k-points of its own for the field's response): 6.3 min on 16 vCPUs (AMD EPYC).", "pydefect, finite-size charge corrections, 10 runs: 2 to 3 s each on 4 vCPUs (AMD EPYC), summing to 23 s.", "Its runs, timed or not, include those on the perfect crystal, and the semilocal search for the defect's structures."]}}